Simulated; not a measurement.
{"formula": "K3Ca2TcO6", "space_group": "C2/m", "property": "refractive index and optical absorption", "method": {"name": "r²SCAN by independent particles, moved to HSE06's gap, without excitons, local fields, phonons or spin–orbit coupling", "program": "dft", "known_error": "We have no test on magnets, and in our tests on 54 other crystals with direct gaps over 1.2 eV, it missed the refractive index measured below the gap by 3% on average."}, "notes": ["The onsets share the error of HSE06's gap. In our one test on a magnet of a 4d or 5d metal HSE06's gap was about 2 eV wider than the measured one, and in 44 magnetic insulators of 3d metals it missed by 0.7 eV on average.", "The remaining notes are on the crystal's structure and ground state.", "r²SCAN can choose the wrong magnetic order, or give one to a crystal that really has none."], "caution": "Some of these results are doubtful; see the notes after them.", "structure": {"cell": {"a": 5.82, "b": 9.963, "c": 6.378, "beta": 108}, "sites": [["K", "2a", 0, 0, 0], ["K", "4g", 0, 0.3322, 0], ["Ca", "4h", 0, 0.1647, 0.5], ["Tc", "2d", 0, 0.5, 0.5], ["O", "4i", 0.2668, 0, 0.6889], ["O", "8j", 0.2034, 0.3575, 0.6821]], "relaxed_in": "r²SCAN", "starting_structure": "a calculated one from the Alexandria database"}, "values": {"refractive_index_at_long_wavelengths": 2.01, "electronic_permittivity": 4.04, "refractive_index_at_589_nm": 1.28, "refractive_index_at_589_nm_by_polarisation": {"along b": 0.08, "at 16° from a": 1.78, "at 34° from c": 1.98}, "birefringence_at_long_wavelengths": 0.251, "birefringence_at_589_nm": 1.904, "abbe_number": null, "onset_of_direct_absorption_at_1_per_μm_eV": 1.77, "onset_above_band_gap_eV": 0.01, "onset_of_direct_absorption_at_10_per_μm_eV": 1.88, "direct_absorption_at_589_nm_per_μm": 9.2, "efficiency_of_an_ideal_solar_cell_0.5_μm_thick_by_direct_absorption_percent": 12.2}, "ground_state": {"method": "r²SCAN", "program": "dft", "energy_above_hull_meV_per_atom": 11, "magnetic_order": "antiferromagnetic", "kind_of_order_is_decided_in_this_method": false}, "notes_on_the_results": {"notes": ["Every transition is moved up by 1.35 eV, which makes the least direct gap 1.77 eV, as in HSE06. That is also its band gap.", "The transition across r²SCAN's least direct gap is forbidden or nearly so: its Kane energy 2|p|²/m is under 0.01 eV. No transition at that point up to 3.0 eV higher has a mean Kane energy of 1 eV.", "Some polarisation reaches 1 per μm at 1.77 eV, and each has done so by 3.30 eV. But they don't all reach it at once until 3.85 eV.", "Up to 9 eV, the mean ε₂, smoothed by 0.1 eV, has 5 peaks, of which the lowest in energy and the most prominent are 2.7 at 2.0 eV, 5.0 at 5.3 eV, 4.1 at 7.5 eV and 4.1 at 8.8 eV.", "Light of 589 nm lies above the direct gap, so the index there is the real part of a complex one, which we haven't tested and which can change fast with the wavelength. The mean index doesn't rise from 656 nm to 486, where it is 2.31 and 1.94, so it has no Abbe number.", "The mean indices, the absorption, its onsets and the efficiency are from n and k averaged over the three principal polarisations, whose permittivities are the eigenvalues of the complex tensor. The electronic permittivity is the mean of those eigenvalues in the static limit, and so needn't be the mean index squared. At 589 nm the three polarisations have indices of 0.08, 1.78 and 1.98, and coefficients 4πk/λ of 28, 0.02 and 0.01 per μm. The onsets that are given for single polarisations are for linear ones, which needn't be these. Where the polarisations differ much, a real film or powder can be far from their mean, depending on its grains' size and orientation. For the first polarisation, ε₁ is negative, and a flat face would reflect 89% of the light, so the coefficient says how fast light dies away inside the crystal, and not how much of a beam is absorbed. Strong transitions at lower photon energies push at least one polarisation's ε₁ near or below zero there. Local fields and those transitions' lifetimes would move and weaken that resonance, so the values at this wavelength are only rough.", "Sunlight (AM1.5G) offers 20.6 mA/cm² above the band gap of 1.77 eV, of which a film 500 nm thick on a mirror, with no reflection at its front, absorbs 9.1. With only the radiative loss of a perfect absorber with that gap, a film's efficiency would be 12.2%. That is as uncertain as the absorption near the edge.", "At photon energies where a polarisation has a negative ε₁ and an ε₂ under 0.05, it reflects light and hardly absorbs it, so its k counts as zero in the absorption, the onsets and the efficiency.", "The shift exceeds the gap that it corrects, so the strength of the absorption near the edge is uncertain. Where that absorption is strong, the index is uncertain too, even at long wavelengths. In a magnet one shift for all transitions is crude, and those within an ion's own shell, which colour many such crystals, are missing.", "HSE06 can hold up moments and open a false gap in a compound of a 4d or 5d metal that is really a metal, as many ruthenates and molybdates are.", "The remaining notes are on the crystal's structure and ground state.", "The magnetic order is undecided, since the lowest states are too close to rank with confidence.", "The gap depends on the order: in r²SCAN and on the same k-points, another state, with a net moment of 2.0 μB per formula unit, has a gap that is 0.16 eV narrower.", "Without a U, the gap in r²SCAN of a compound with moments on an open d shell can be several times too narrow."]}, "run_times": {"this_property": ["HSE06 single point with band energies (24 atoms, 30 k-points, bands at 9 k-points, spin-polarised): 1.7 min on 16 vCPUs (Intel Xeon).", "r²SCAN single point with independent-particle optics (24 atoms, 120 k-points, 203 bands, k·p interpolation between the k-points, spin-polarised): 2.8 min on 16 vCPUs (Intel Xeon).", "r²SCAN single point with independent-particle optics (24 atoms, 120 k-points, 1 k-point for the optics, 58 empty bands, spin-polarised): 67 s on 16 vCPUs (Intel Xeon).", "Together these used 89 vCPU-minutes."]}}